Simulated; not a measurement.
{"formula": "CoSn", "space_group": "P6_3/mmc", "property": "Mössbauer parameters", "of": {"nucleus": "119Sn"}, "method": {"name": "r²SCAN", "program": "dft", "known_error": "In our tests its isomer shifts missed 27 measured ones by 0.12 mm/s on average, and its splittings were typically a quarter off, and too large for tin(II)."}, "notes": ["The parameters are for atoms at rest. Velocities are for the γ ray of 23.87 keV. The splitting has the sign of eQVzz, for the excited level's tabulated quadrupole moment Q of −132 mb (Stone, IAEA, INDC(NDS)-0833, 2021).", "The hyperfine field rests on the calculated magnetic order, leaves out its orbital and dipolar parts, and isn't given as a value. At Sb in Pd₂MnSb it was 15% too large (Phys. Rev. C 13, OSTI 7362589).", "The isomer shift is against CaSnO₃ or SnO₂, from the density at the nucleus by a straight line that is fitted to the measured shifts of 27 sites. How well it ranks similar crystals hasn't been tested.", "Spin–orbit coupling is left out, which can move the gradients at and beside Sn. In our tests it moved some heavy elements' by next to nothing, and Bi's in Bi₂Se₃ by over half.", "The gradients are those of the magnetic state, whose order, uneven filling of the orbitals or slight distortion can give a site a gradient or an asymmetry that the structure's symmetry forbids.", "The remaining notes are on the crystal's structure and ground state.", "r²SCAN puts the magnetic metals Cr, Fe and Co too low in energy beside many of their compounds, so one that has been made can seem unstable, most of all where that element is among its competing phases. r²SCAN puts grey tin, the reference for Sn, about 0.1 eV per atom too far below white tin, the metal (against the real difference in Mehl et al., arXiv:2010.07168). So a metal's formation energy can be about 0.1 eV too high for each Sn atom, as our fit to measured intermetallics also finds, with a wide scatter. That changes its energy above the hull only where elemental Sn is a competing phase.", "r²SCAN can give a metal moments that are too large, or that the real one lacks, and can choose the wrong order."], "caution": "The crystal's structure or ground state is in some doubt; see the notes after the results.", "structure": {"cell": {"a": 4.069, "c": 4.827}, "sites": [["Co", "2a", 0, 0, 0], ["Sn", "2c", "1/3", "2/3", 0.25]], "relaxed_in": "r²SCAN", "starting_structure": "a calculated one from the Alexandria database"}, "values": {"sites": {"Sn": {"isomer_shift_mm_per_s": 1.85, "quadrupole_splitting_mm_per_s": -1.3, "Vzz_1e21_V_per_m2": 15.6, "asymmetry": 0.07, "Vzz_axis": "along c", "contact_hyperfine_field_T": null}}}, "ground_state": {"method": "r²SCAN", "program": "dft", "energy_above_hull_meV_per_atom": 86, "magnetic_order": "antiferromagnetic", "kind_of_order_is_decided_in_this_method": false}, "notes_on_the_results": {"notes": ["At Sn the calculation gives a contact hyperfine field of size 6.7 T.", "By Löwdin's projections, Sn's valence shell holds 1.51 s and 2.78 p electrons, of which the p orbital along the axis of Vzz holds 0.81 electrons, and the two across it 0.98 each on average. These counts move charge from anions to cations, so they compare only between sites with like neighbours, and to about 0.03 electron. In our tests an imbalance of under 0.2 electron followed the gradient poorly. In a few test crystals an s electron was worth about +3.6 mm/s of shift, and a p electron −0.4.", "The remaining notes are on the crystal's structure and ground state.", "Another structure of this formula, one from the Materials Project in space group P6/mmm, lies 21 meV per atom below the crystal.", "The magnetic order is undecided, since the lowest states are too close to rank with confidence.", "In its magnetic order, a distortion shifts atoms by up to 0.03 Å, which is averaged out in the structure that is given."]}, "run_times": {"this_property": ["r²SCAN single point with electric field gradients, 2 runs (16 atoms, spin-polarised): 30 s (324 k-points) and 49 s (672 k-points) on 16 vCPUs (AMD EPYC).", "r²SCAN single point (16 atoms, 896 k-points, spin-polarised): 1.8 min on 16 vCPUs (AMD EPYC).", "Together these used 49 vCPU-minutes."]}}